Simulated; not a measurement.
{"formula": "La2MgGa4Al3", "space_group": "P-4m2", "property": "optical response and colour of a metal", "method": {"name": "r²SCAN", "program": "dft", "known_error": "In our tests on 21 metals, its reflectance near 633 nm missed the measured one by 4 percentage points in the median, but by 19 to 28 in copper, TiN and AuAl₂, and in an earlier test by 38 in VN."}, "notes": ["The spectrum is that of independent particles, without local fields or spin–orbit coupling. The free electrons' damping isn't calculated, but taken as 0.1 eV. The transitions between bands are smeared by 0.1 eV, and their lifetimes, which would smooth peaks and dips, are left out.", "A reflectance is a flat surface's at normal incidence, and the colour is that of its mirror reflection in daylight. They and ε are means over polarisations. The film is free-standing and has that mean ε, and the sunlight is AM1.5G. The sphere is far smaller than the wavelength, and a value for a range is a mean over photon energy. The dip is the lowest clear local minimum from 390 to 750 nm, and its place is only rough.", "r²SCAN misplaces the f levels of La, so the transitions from or to them are unreliable.", "The lowest plasmon is taken as the first energy at which ε₁ rises through zero with an ε₂ under 2, or under 5 if that zero is sharp. The strongest peak of energy loss can lie far higher. Over 8 eV ε₁ often grazes zero, so the plasmon can be many eV wide, and another zero could have counted. Its energy hasn't been tested against measurement."], "structure": {"cell": {"a": 4.438, "c": 10.693}, "sites": [["La", "2g", 0, 0.5, 0.2622], ["Mg", "1a", 0, 0, 0], ["Ga", "1c", 0.5, 0.5, 0.5], ["Ga", "1d", 0, 0, 0.5], ["Ga", "2g", 0, 0.5, 0.859], ["Al", "1b", 0.5, 0.5, 0], ["Al", "2g", 0, 0.5, 0.6261]], "relaxed_in": "r²SCAN", "starting_structure": "a calculated one from the Alexandria database"}, "values": {"unscreened_plasma_energy_of_free_electrons_eV": 3.89, "least_unscreened_plasma_energy_over_polarisations_eV": 3.12, "polarisation_of_plasmon_and_onset": "across c", "lowest_plasmon_eV": 13.3, "interband_onset_eV": null, "reflectance_percent": {"450 nm": 61, "550 nm": 60, "633 nm": 59, "650 nm": 58}, "permittivity_at_633_nm": {"ε1": 2.3, "ε2": 30}, "dip_in_reflectance": {"wavelength_nm": 690, "reflectance_percent": 57}, "interband_ε2": {"0.5 eV": 64, "0.75 eV": 53, "1 eV": 38, "1.25 eV": 30, "1.5 eV": 30, "2 eV": 30, "3 eV": 19, "5 eV": 7.1}, "colour_CIELAB": {"L*": 82, "a*": 0, "b*": -1, "C*": 1}, "sunlight_absorbed_by_an_opaque_piece_percent": 38, "daylight_through_a_10_nm_film_percent": 15, "width_of_hyperbolic_range_eV": 0.0, "absorption_of_a_small_sphere_in_water_um2_per_um3": {"400 to 700 nm": 11, "700 to 1350 nm": 4.5}, "mean_interband_ε2_from_800_to_2500_nm": 41}, "ground_state": {"method": "r²SCAN", "program": "dft", "energy_above_hull_meV_per_atom": 25, "magnetic_order": "none"}, "notes_on_the_results": {"notes": ["The free electrons' plasma energy is 3.89 eV (4.2 across c and 3.1 along c). The plasmon is given for light polarised across c, where the crystal conducts best. That polarisation's ε₁ first rises through zero at 1.27 eV, but with an ε₂ of 27 that is too damped to count as a plasmon. The lowest zero that is sharp, or has little loss, is the plasmon at 13.30 eV.", "For light polarised across c, the ε₂ of the transitions between bands is already over 1 at 0.3 eV, the lowest energy that is looked at, so no onset is given. A clear window, in which it stays under 1 just above the plasmon, is looked for only where the plasmon lies under 5 eV.", "At 633 nm, by axis, ε is 3.5 + 31i across c and −0.16 + 27i along c.", "The absorption of a small sphere of it in water has no strong, clear peak between 0.5 and 5 eV, but rises to 69 μm² per μm³ by 5 eV. The sphere's plasmon needs ε₁ near −3.5 and a small ε₂.", "From 0.49 eV to 1.26 eV, ε₁ is negative for one polarisation and positive for another, and that is the widest of several such stretches. But to count as hyperbolic it has to be larger in size than ε₂ in both, and no such range is 0.05 eV wide. Within that stretch it comes nearest at 0.92 eV, where ε is −18 + 44i across c and 11 + 42i along c."]}, "run_times": {"this_property": ["r²SCAN single point with independent-particle optics (10 atoms, 294 k-points, 147-point k-mesh for the optics, 133 bands, k·p interpolation between the k-points): 73 s on 4 vCPUs (AMD EPYC)."]}}